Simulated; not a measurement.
{"formula": "BaAuSe2", "space_group": "P4mm", "property": "orbital make-up of the electronic states", "method": {"name": "r²SCAN+rVV10, with Löwdin's projections of the states", "program": "our DFT code", "known_error": "In our tests on 61 crystals, our DFT code and VASP agreed within 0.05 eV on a centre and 1 point on a share nine times in ten, but another choice of orbitals often changes a share by 10 to 60% of itself, and typically moves a centre by 0.1 eV, or by 0.3 for an early metal's d and 0.7 for a metal's p."}, "notes": ["Our DFT code projects the states on free atoms' orbitals, made orthogonal by Löwdin's method, and our own script averages over energy, so counts and shares are approximate.", "A shell's centre is the mean energy of the middle 80% of its filled states, over all its element's atoms, and its marks are the means around their 10% and 90% points. Its count includes its share of the bonds, so a formally empty shell has one too.", "Energies are from the Fermi level, and states are counted down to −12 eV, or −17 for Ba 5p and Se 4p. A shell may have gaps between its marks, so its centre is a mean and needn't be a level. Weight in a distant band can pull a mark far out, and the centre too.", "Densities of states are of both spins, and are converged to about 5%, except beside narrow peaks and in dips. Those at the Fermi level are averaged over about 0.1 eV, so beside a steep edge they take in its tail.", "The rest of the states lies in shells that aren't named, such as most elements' outer s, or in no orbital, as between the atoms. Most metals' empty p shells aren't projected on, so their neighbours' counts and shares take in part of that weight.", "The empty d shell of Ba is projected on for the shares, and not for the counts.", "The d shell of Ba is wide enough to take in part of the neighbours' states, so its weight at the Fermi level can be too high.", "These states are calculated without spin–orbit coupling, which would split Au 5d, Ba 5p and Se 4p."], "values": {"filled_shells": {"Ba 5p": {"electrons_per_atom": 6.0, "centre_eV": -12.47, "lower_mark_eV": -13.4, "upper_mark_eV": -11.8}, "Au 5d": {"electrons_per_atom": 9.5, "centre_eV": -4.0, "lower_mark_eV": -5.3, "upper_mark_eV": -2.1}, "Se 4p": {"electrons_per_atom": 5.0, "centre_eV": -2.22, "lower_mark_eV": -5.3, "upper_mark_eV": -0.7}}, "states_at_the_fermi_level_per_eV_per_atom": 0.18, "mean_states_per_eV_per_atom_in_ranges_from_the_fermi_level": {"−1.5 to 0 eV": 0.86, "−0.3 to 0 eV": 0.25, "0 to 0.3 eV": 0.15, "0 to 1.5 eV": 0.16}, "shares_at_the_fermi_level_percent": {"Se 4p": 69, "Au 5d": 17, "Ba 5d": 3, "the rest": 10}, "states_at_the_fermi_level_per_eV_per_atom_of_its_element": {"Ba 5d": 0.023, "Au 5d": 0.12, "Se 4p": 0.25}}, "structure": {"cell": {"a": 5.133, "c": 4.309}, "sites": [["Ba", "1a", 0, 0, 0], ["Au", "1b", 0.5, 0.5, 0.4081], ["Se", "2c", 0.5, 0, 0.4911]], "relaxed_in": "r²SCAN+rVV10", "starting_structure": "a calculated one from the Alexandria database"}, "ground_state": {"method": "r²SCAN+rVV10", "program": "our DFT code", "energy_above_hull_meV_per_atom": 67, "magnetic_order": "none"}, "notes_on_the_results": {"notes": ["Within 1.5 eV of the Fermi level the density of states, per eV and atom and averaged over about 0.1 eV, is highest (1.57) at −1.30 eV. It stays above half of that from −2.12 to −0.63 eV, which reaches beyond those 1.5 eV. Within 1.5 eV of the Fermi level it is lowest (0.14) at +0.60 eV.", "The remaining notes are on the crystal's structure and ground state.", "The crystal's relaxation began in space group Pmm2 with 4 atoms in the primitive cell, and ended within 0.03 Å of the higher symmetry of space group P4mm."]}, "run_times": {"this_property": ["Our DFT code, r²SCAN+rVV10 single point with density of states, 2 runs (4 atoms, 392 k-points, 2,535-point k-mesh for the density of states): 42 to 50 s each on 4 vCPUs (AMD EPYC).", "Of these, the runs added for the analysis of the shells (methods run: r²SCAN+rVV10) used 2.8 vCPU-minutes.", "Of these, the runs added for the analysis of the Fermi level (methods run: r²SCAN+rVV10) used 3.3 vCPU-minutes.", "A calculation may also rest on runs that weren't added for it."]}}